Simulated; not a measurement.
{"formula": "BaNiO2", "space_group": "Cmcm", "property": "band gap's change with temperature", "method": {"name": "the non-adiabatic theory of Allen, Heine and Cardona, with r²SCAN's electrons and harmonic phonons from displaced atoms in a supercell", "program": "VASP 6.6.1, with our DFT code for the Born charges, the electronic permittivity and the expansion's effect on the gap; UPET 0.3.1 for the learned potentials; phonopy 4.13.0 to test the phonons; and our own scripts for the force constants, the longest polar waves, Fröhlich's estimate and the expansion", "known_error": "In our tests on tetrahedral group IV, III–V and II–VI semiconductors, 12 slopes near 300 K were typically 12% off measurement, mostly too gentle, and 15 zero-point shifts 40% off (most against the values in Miglio et al., arXiv:2011.12765), mostly too large in size, but other crystals may err far more: in LiH the method missed nearly all of the gap's measured fall from 0 to 300 K."}, "notes": ["Each shift, and each change of the cell, is from the static crystal, whose atoms are at rest. A band edge's shift is positive upward in energy. The edges' wave vectors are the ground state's, and a real or warm crystal may order its valleys otherwise. Excitons, spin–orbit coupling and the phonons' anharmonicity are left out.", "The thermal expansion is by the quasi-harmonic approximation to first order, in the learned potential PET-OMAD, on a structure that the potential relaxed and DFT didn't. Its strains are put on the cell that is given, and DFT gives their effect on the gap.", "The phonons were calculated in one supercell, of 128 atoms and with one wave vector for its electrons, and interpolated to a mesh of 16×16×18, with a correction for longer polar waves.", "A broadening of the levels by 20 meV leaves the polar phonons' part of the slope unsure by about 20%, and usually too steep.", "Fröhlich's binding, αħω, is what the field of the polar phonons alone would give a carrier at its band edge, and is only for comparison. Its mass is the square of the mean of √m over directions and over the edge's bands, a polar phonon's energy from the edge.", "The remaining notes are on the crystal's structure and ground state.", "In a compound of low-spin Fe, Co or Ni without moments, the gap in r²SCAN+U can be too wide as well as too narrow."], "caution": "Some of these results are doubtful; see the notes after them.", "structure": {"cell": {"a": 5.73, "b": 9.231, "c": 4.749}, "sites": [["Ba", "4c", 0, 0.3456, 0.25], ["Ni", "4a", 0, 0, 0], ["O", "8g", 0.2196, 0.0804, 0.25]], "relaxed_in": "r²SCAN+U (U = 2.4 eV on Ni)", "starting_structure": "a calculated one from the Materials Project"}, "values": {"slope_at_300_K_meV_per_K": null, "zero_point_shift_meV": null, "shift_at_300_K_meV": null, "change_from_0_to_300_K_meV": null, "band_gap_at_300_K_in_r²SCAN+U_eV": null, "by_vibrations_at_a_fixed_lattice": {"slope_at_300_K_meV_per_K": -1.14, "zero_point_shift_meV": -362, "shift_at_300_K_meV": -585}, "valence_edge_at_a_fixed_lattice": {"at": "Γ", "slope_at_300_K_meV_per_K": 0.37, "zero_point_shift_meV": 122, "shift_at_300_K_meV": 204}, "conduction_edge_at_a_fixed_lattice": {"at": "Γ", "slope_at_300_K_meV_per_K": -0.77, "zero_point_shift_meV": -240, "shift_at_300_K_meV": -381}, "frohlich_coupling": {"hole": 5.6, "electron": 4.8}, "frohlich_binding_meV": {"hole": 150, "electron": 122}, "frohlich_mass_m_e": {"hole": 2.2, "electron": 1.6}, "mean_electronic_permittivity": 5.2, "mean_static_permittivity": 32.8, "mean_polar_phonon_meV": 25, "mean_phonon_meV": 37, "rms_displacement_along_one_axis_pm": {"O": {"0 K": 5.7, "300 K": 9.5}, "Ni": {"0 K": 4.0, "300 K": 8.3}, "Ba": {"0 K": 4.0, "300 K": 10.7}}}, "ground_state": {"method": "r²SCAN+U", "program": "our DFT code", "energy_above_hull_meV_per_atom": 22, "band_gap_eV": 1.71, "magnetic_order": "none"}, "notes_on_the_results": {"notes": ["The expansion changes the volume by +0.73% at 0 K and +1.75% at 300 K, by which temperature it has changed a by +0.71%, b by +0.21% and c by +0.81%.", "That would move the gap by +25 meV at 0 K and +72 meV at 300 K, with a slope of +0.196 meV/K.", "A second learned potential, PET-MAD, gives its own expansion, likewise of a structure that it relaxed, which moves the gap by +15 meV at 0 K and +22 meV at 300 K, with a slope of +0.044 meV/K.", "The two potentials differ too much for either to be trusted.", "With that expansion the gap's shifts at 0 and 300 K would be −337 and −513 meV, with a slope of −0.948 meV/K. Those totals are too unsure to be among the values, and the shifts at a fixed lattice aren't those of a real crystal.", "Halving that mesh moves the shifts at 0 and 300 K by 25 and 18 meV, and the slope by 0.18 meV/K, so they are rough.", "A hole couples so strongly that it may well trap itself, which this theory leaves out.", "A few long sound waves come out imaginary or next to zero from the interpolation, and the imaginary ones are left out.", "In VASP's runs for the vibrations, the gap between the wave vectors of the ground state's edges is 0.78 eV before any shift.", "The vibrations are calculated without Hubbard's correction, in the cell that was relaxed with it.", "The bands that the vibrations shift lack Hubbard's correction too, so the state at an edge may be another than the ground state's, and shift differently."]}, "run_times": {"this_property": ["Our DFT code, r²SCAN single point (8 atoms, 120 k-points): 7 s on 4 vCPUs (Intel Xeon).", "Our DFT code, r²SCAN DFPT permittivity and Born charges with their ground state (8 atoms, 120 k-points, 480-point k-mesh for the field's response in a reduced basis): 71 s on 16 vCPUs (Intel Xeon).", "The learned potential PET-OMAD, relaxation, and quasi-harmonic phonons in supercells (8-atom unit cell): 83 s on 4 vCPUs (AMD EPYC).", "Our DFT code, r²SCAN+U single point, 7 runs (8 atoms, 300 k-points): 12 to 20 s each on 4 vCPUs (Intel Xeon), summing to 2.0 min.", "Our DFT code, r²SCAN+U single point with band energies, 12 runs (8 atoms, 300 k-points): from 10 s (bands at 10 k-points) to 23 s (bands at 58 k-points) on 4 vCPUs, summing to 3.1 min.", "The learned potential PET-MAD, relaxation, and quasi-harmonic phonons in supercells (8-atom unit cell): 3.3 min on 4 vCPUs (AMD EPYC)."]}}